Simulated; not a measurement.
{"formula": "Ti2TaPtN", "space_group": "P4/mmm", "property": "a calculation that gave no result", "of": {"calculation": "magnetocrystalline anisotropy", "settings": {"functional": "r2SCAN", "self-consistent": false}}, "method": {"name": "magnetocrystalline anisotropy, for the crystal as relaxed in r²SCAN", "program": "dft"}, "caution": "The crystal's structure or ground state is in some doubt; see the notes after the results.", "structure": {"cell": {"a": 4.081, "c": 4.201}, "sites": [["Ti", "2e", 0, 0.5, 0.5], ["Ta", "1a", 0, 0, 0], ["Pt", "1c", 0.5, 0.5, 0], ["N", "1b", 0, 0, 0.5]], "relaxed_in": "r²SCAN", "starting_structure": "a calculated one from the Alexandria database"}, "ground_state": {"method": "r²SCAN", "program": "dft", "energy_above_hull_meV_per_atom": 85, "magnetic_order": "ferromagnetic"}, "notes_on_the_results": {"notes": ["The anisotropy is not settled, since the spins' response to spin–orbit coupling could not be solved.", "The remaining notes are on the crystal's structure and ground state.", "DFT often gives a metal weak moments that the real one lacks, so this one's may not be real."]}, "run_times": {"this_calculation": ["r²SCAN single point with force-theorem magnetic anisotropy, stopped by an error (5 atoms, 9×9×9 k-mesh, spin-polarised): 12 s on 16 vCPUs (Intel Xeon)."]}}